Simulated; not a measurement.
{"formula": "La2AuAs2O", "space_group": "C2/m", "property": "dielectric response", "method": {"name": "r²SCAN perturbation theory, at 0 K", "program": "dft", "known_error": "In our tests against measurements, in r²SCAN, electronic permittivities were typically 5% off (81 crystals)."}, "notes": ["The values leave out spin–orbit coupling."], "caution": "Some of these results are doubtful; see the notes after them.", "values": {"static_permittivity": null, "electronic_permittivity": null, "ionic_permittivity": null, "refractive_index": null, "principal_refractive_indices": null, "birefringence": null, "reflectance_below_the_gap": null, "electronic_polarisability_Å3_per_formula_unit": null, "static_permittivity_tensor": null, "electronic_permittivity_tensor": null, "born_charges_e": null, "infrared_active_frequencies_cm-1": null, "permittivity_that_each_adds": null, "other_optical_frequencies_cm-1": null, "highest_polar_longitudinal_frequency_cm-1": null}, "structure": {"cell": {"a": 15.634, "b": 4.393, "c": 10.361, "beta": 130.79}, "sites": [["La", "4i", 0.1356, 0, 0.318], ["La", "4i", 0.1772, 0, 0.7362], ["Au", "4i", 0.4135, 0, 0.1278], ["As", "4i", 0.1463, 0, 0.0279], ["As", "4i", 0.4456, 0, 0.5459], ["O", "4i", 0.2769, 0, 0.628]], "relaxed_in": "r²SCAN", "starting_structure": "a calculated one, made by putting other elements into a structure from the Materials Project or the Crystallography Open Database and relaxing it with the learned potential PET-OMat"}, "ground_state": {"method": "r²SCAN", "program": "dft", "energy_above_hull_meV_per_atom": 0, "magnetic_order": "none"}, "notes_on_the_results": {"notes": ["The k-mesh may be coarse for the vibrations. It wasn't refined further, since a small error in their forces would change the static permittivity by under 4%.", "The numbers that follow are only as calculated, and are too unsure to count as results. In r²SCAN the gap is only 0.09 eV, under our limit of 0.1 eV, below which the response to a field may not be converged.", "Electronic permittivity ε∞, with the ions held: 14.62 along b, and from 9.93 to 17.52 in the plane of a and c, with a mean of 14.02. Well below the gap and above the vibrations, the mean gives a refractive index of 3.745, and the birefringence is 1.035. The least direct gap is only 0.21 eV in r²SCAN, whose gaps are usually too narrow, so the electronic permittivity and the figures that grow with it may be too large. In our tests r²SCAN's ε∞ was 7% above measurement in GaAs, but 29% in Cu₂O, whose band edge has d states.", "Born charges in e, as means over directions: La1 +4.68 (principal values +4.14, +4.68 and +5.21), La2 +4.15 (principal values +3.13, +4.53 and +4.78), Au +0.21 (principal values −0.42, +0.41 and +0.64), As1 −3.10 (principal values −3.59, −2.99 and −2.72), As2 −2.28 (principal values −3.07, −2.61 and −1.15), O −3.66 (principal values −4.14, −3.72 and −3.12).", "Static permittivity, with the ions free and the cell held: 27.3 along b, and from 24.3 to 34.3 in the plane of a and c, with a mean of 28.6. Of the 14.6 that the ions add to the mean permittivity, 2.81 comes from the vibration at 105 cm⁻¹ (kinetic energy 55% As and 37% La), 1.83 from that at 131 cm⁻¹ (54% As and 43% La) and 1.52 from that at 262 cm⁻¹ (94% O). The lowest vibration that adds 0.1 or more is at 47 cm⁻¹ (45% As, 30% Au and 24% La), and adds 1.33. The polar vibrations' mean frequency, weighted by what each adds and taken over inverse squares, is 104 cm⁻¹.", "Optical vibrations at Γ, without the longitudinal shift, run from 46 to 343 cm⁻¹, and number 33. The lowest optical vibration's kinetic energy is 53% Au and 38% As, and the highest one's 94% O. With the field that a long polar wave brings, the highest frequency in any direction is 387 cm⁻¹.", "The remaining notes are on the crystal's structure and ground state.", "In r²SCAN, a gap as narrow as this crystal's is often half the real one, or less."]}, "run_times": {"this_property": ["r²SCAN DFPT Γ-point phonons, permittivity and Born charges with their ground state (12 atoms, 160 k-points, further k-points of its own for the field's response): 5.6 min on 16 vCPUs (Intel Xeon)."]}}